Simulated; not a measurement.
{"formula": "InAl3N4", "space_group": "Cm", "property": "point defect", "of": {"defect": "Mn on In's site"}, "method": {"name": "HSE06 supercell at one k-point, with the atoms held where r²SCAN left them after a search in PBEsol, and corrected for its size", "program": "VASP 6.6.1, with our DFT code for the band gap and the permittivities, and pydefect 0.10.1 for the correction", "known_error": "Twelve levels of V to Ni in five semiconductors, none an oxide or halide, lay 0.2 eV too near the valence band on average and up to 0.75."}, "notes": ["Charges from +4 to −2 were calculated, in a supercell of 72 atoms whose images lie 9.6 Å apart. There, at one mean-value k-point, away from Γ, VASP relaxed 36 defect structures with PBEsol, and then, with r²SCAN, the best at each charge that the defect held. A relaxation stops, often at its first step in the second functional, once it is predicted to gain under 4 meV more in the first or 8 meV in the second, and that gain is counted. One that runs out of steps may have up to 50 meV left. The size correction (after Kumagai and Oba) uses a static permittivity of 8.7 to 9.7 by axis.", "Where Mn has a partly filled d or f shell, its levels are less sure, since its structures and spins are r²SCAN's, and a hybrid too can misplace such a shell.", "Only the nearest neighbours are listed, so longer bonds may be left out.", "The remaining notes are on the crystal's structure and ground state.", "The gap in r²SCAN is typically 20 to 30% too narrow, by our tests."], "caution": "Some of these results are doubtful; see the notes after them.", "structure": {"cell": {"a": 11.774, "b": 3.202, "c": 5.575, "beta": 117.84}, "sites": [["In", "2a", 0, 0, 0], ["Al", "2a", 0.2443, 0, 0.5813], ["Al", "2a", 0.4968, 0, 0.5036], ["Al", "2a", 0.7546, 0, 0.0932], ["N", "2a", 0.2037, 0, 0.2049], ["N", "2a", 0.4232, 0, 0.734], ["N", "2a", 0.6861, 0, 0.6944], ["N", "2a", 0.9375, 0, 0.2983]], "relaxed_in": "r²SCAN", "starting_structure": "an ordered model of a disordered alloy, made by putting other elements into a structure from the Materials Project or the Crystallography Open Database and relaxing it with the learned potential PET-OMat"}, "values": {"host_band_gap_eV": 3.5, "stable_charges": [2, 1, 0, -1], "transition_levels": [{"charges": "+2/+1", "above_valence_band_eV": 0.31, "below_conduction_band_eV": 3.19}, {"charges": "+1/0", "above_valence_band_eV": 1.03, "below_conduction_band_eV": 2.47}, {"charges": "0/-1", "above_valence_band_eV": 2.09, "below_conduction_band_eV": 1.41}]}, "ground_state": {"method": "r²SCAN", "program": "our DFT code", "energy_above_hull_meV_per_atom": 85, "magnetic_order": "none"}, "repeats": [{"of": "the study of a defect in HSE06", "report": ["Our DFT code repeated one HSE06 run for each charge that counts, on the structure that was picked from VASP's runs, with its own PAW files. Counting from the valence-band top, it has (+2/+1) at 0.33 eV (0.31 eV); (+1/0) at 1.05 eV (1.03 eV); (0/−1) at 2.13 eV (2.09 eV). VASP's values are in brackets. The gap, the step from the supercell's k-point to the true valence-band top and the permittivity weren't repeated. Our DFT code's orbitals weren't examined, so VASP's runs decide which states count."], "run_times": {"this_calculation": ["Our DFT code, HSE06 single point, 5 runs (72 atoms, 1 k-point): from 36 s to 75 s (spin-polarised, charged cell) on 16 vCPUs (AMD EPYC), summing to 4.9 min.", "pydefect, finite-size charge corrections, 3 runs: 2 s each on 4 vCPUs (Intel Xeon), summing to 6 s.", "Our DFT code, r²SCAN single point with band energies (8 atoms, 225 k-points, bands at 26 k-points): 8 s on 4 vCPUs (AMD EPYC).", "Together these used 80 vCPU-minutes."]}}], "notes_on_the_results": {"notes": ["VASP then ran HSE06 on four of the defect's structures and on the perfect cell, with the atoms held. Those are the states that were stable in r²SCAN or might become so, and the hybrid hasn't tested any other charge. The valence-band top is the perfect cell's highest level, moved by r²SCAN's step from its k-point to the true top, and the gap of 3.5 eV is HSE06's by our DFT code.", "As the Fermi level rises through the gap, the defect's charge goes from +2 to +1, then 0, then −1. (+2/+1) lies 0.31 eV above the valence-band top and 3.19 eV below the conduction-band bottom. (+1/0) lies 1.03 eV above the valence-band top and 2.47 eV below the conduction-band bottom. (0/−1) lies 2.09 eV above the valence-band top and 1.41 eV below the conduction-band bottom.", "Counting from the valence-band top, the study from r²SCAN's energies, in the same gap, has (+2/+1) at 0.84 eV; (+1/0) at 1.55 eV; (0/−1) at 2.48 eV.", "At a charge of +2, with two unpaired electrons and 85% of the atoms' spin on one Mn, it has 4 N at 1.79 to 1.85 Å, where In had 4 N at 2.08 to 2.12 Å. At a charge of +1, with three unpaired electrons and 91% of the atoms' spin on one Mn, it has 4 N at 1.86 to 1.92 Å, where In had 4 N at 2.08 to 2.12 Å. At a charge of 0, with four unpaired electrons and 93% of the atoms' spin on one Mn, it has 4 N at 1.91 to 2.04 Å, where In had 4 N at 2.08 to 2.12 Å. At a charge of −1, with five unpaired electrons and 96% of the atoms' spin on one Mn, it has 4 N at 2.04 to 2.08 Å, where In had 4 N at 2.08 to 2.12 Å.", "HSE06 often makes so wide a gap too narrow, by a few tenths of an eV or, in the widest, by over 2 eV, so levels may lie further from one edge or both than is given, and one just inside the true gap may be missed."]}, "run_times": {"this_property": ["Our DFT code, r²SCAN single point (8 atoms, 96 k-points): 5 s on 4 vCPUs (AMD EPYC).", "Our DFT code, HSE06 single point with band energies (8 atoms, 108 k-points, bands at 1 k-point): 18 s on 16 vCPUs (AMD EPYC).", "Our DFT code, r²SCAN single point with band energies (8 atoms, 225 k-points, bands at 4 k-points): 6 s on 4 vCPUs (AMD EPYC).", "Our DFT code, r²SCAN DFPT Γ-point phonons, permittivity and Born charges with their ground state (8 atoms, 160 k-points, further k-points of its own for the field's response): 17 s on 16 vCPUs (AMD EPYC).", "pydefect, finite-size charge corrections, 38 runs: 2 to 3 s each on 4 vCPUs, summing to 83 s.", "Its runs, timed or not, include those on the perfect crystal, and the semilocal search for the defect's structures."]}}